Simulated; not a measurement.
{"material": "Pmmn Cu₃Al(001) on Pm-3m ScPt₃(111)", "family": "joints between two conductors", "design": {"substrate": "ScPt3", "film": "Cu3Al", "fit": 1}, "method": "One abrupt interface between two stoichiometric slabs in vacuum, at 0 K, with the film strained to the substrate. Indices are on the axes of each space group's standard setting. Each crystal was relaxed beforehand in r²SCAN+rVV10 in VASP. The learned potential PET-MAD ranked its faces and endings, and with D3 chose the arrangement, and but for magnetic metals and some other magnets set the film's thinning and inner displacements and each slab's far face, which DFT holds as they are. r²SCAN+rVV10 in our DFT code (PAW, 480 eV, dipole correction) relaxed up to 6 Å on each side of the interface, and the same atoms of each slab alone, for up to three pairs of endings. The values are those of the pair with the highest work of separation less the cost of its two cuts, which is the potential's less what the bare slabs gain in DFT.", "check_against_measurements": {"summary": "The works were compared with published values for 30 pairs. The 6 pairs of solid elements, whose values rest on estimated surface energies, were 0.27 J/m² off (root mean square), but the 24 of a metal on a carbide, nitride or boride, mostly measured as liquid drops and then raised by 28% (the median by which the solid metals' calculated surface energies exceed their liquids' measured surface tensions), were 1.3 J/m² too high on average, and their differences hardly beat predicting none (1.15 against 1.26 J/m²). The work functions of 41 faces, nearly all of elements, were 0.31 eV off, and 0.11 eV too low on average. Works between other compounds, and the distance, are unchecked. About a fifth of the library was added after this comparison: most of its magnets, ordered alloys and semimetals, every crystal of over 24 atoms, and those with Pr, Nd or a noble gas.", "properties": {"work of separation": {"bar": "missed, with an error in a change of 1.18 J/m², against a bar of 0.45 and 1.44 for predicting no change", "least_change_taken_as_resolved": "1.45 J/m²"}, "contact potential": {"bar": "missed, with an error in a change of 0.41 eV, against a bar of 0.30 and 0.82 for predicting no change", "least_change_taken_as_resolved": "0.45 eV"}}}, "warnings": ["Nothing tests how far the two crystals would react in time, or whether this interface could be grown. Other faces, endings or oxygen contents can give very different values."], "substrate": {"formula": "ScPt3", "space_group": "Pm-3m", "lattice_lengths_A": [3.973, 3.973, 3.973], "face": "(111)", "cells_in_the_ending": 1, "outer_planes_before_relaxing": "ScPt₃, ScPt₃ at 2.3 Å", "on_the_relaxed_bare_face": "each element's outermost atom lies at a depth of 0.0 Å for Sc and 0.0 Å for Pt", "bare_work_function_eV": 4.94}, "film": {"formula": "Cu3Al", "space_group": "Pmmn", "lattice_lengths_A": [4.175, 5.096, 4.498], "face": "(001)", "cells_in_the_ending": 1, "outer_planes_before_relaxing": "CuAl, Cu₂ at 0.8 Å, Cu₂ at 2.2 Å", "on_the_relaxed_bare_face": "each element's outermost atom lies at a depth of 0.0 Å for Al and 0.0 Å for Cu", "note": "The lattice lengths are the unstrained crystal's, and the bare levels the strained film's.", "bare_work_function_eV": 4.44}, "fit": "4 cells of Cu₃Al(001) on 3 of ScPt₃(111), with [2-10] along [1-21], in 82.0 Å² and 168 atoms; the film is strained by +0.9% and −4.5% in the plane and +1.7% along its normal", "values": {"work_of_separation_J_per_m2": 3.64, "shortest_distance_across_A": 2.41, "contact_potential_eV": -0.51}, "standard_errors": {"work_of_separation_J_per_m2": 0.06, "contact_potential_eV": 0.14, "shortest_distance_across_A": 0.05}, "definitions": {"work_of_separation_J_per_m2": "The energy to part the interface into two relaxed slabs, with the film still strained.", "shortest_distance_across_A": "The shortest distance between an atom of the substrate and one of the film.", "contact_potential_eV": "The film's work function less the substrate's, on the bare faces that join.", "standard_errors": "Rough allowances for tied endings, a field in a slab, charge in r²SCAN's bands or a semimetal's gap on the k-mesh. They aren't statistical, and leave out the method's own error."}, "search": ["the learned potential PET-MAD, with D3's dispersion, relaxed 32 placings of 2 pairs of endings, and has a work of separation of 3.98 J/m² for this one", "ScPt₃ ends, before relaxing and in one cell of its face, in ScPt₃, ScPt₃ at 2.3 Å", "Cu₃Al ends, before relaxing and in one cell of its face, in CuAl, Cu₂ at 0.8 Å, Cu₂ at 2.2 Å"], "other_endings": ["in the same DFT with Cu₃Al ending in Cu₂, CuAl at 0.8 Å, CuAl at 2.3 Å, which ranks 0.12 J/m² behind: contact potential −0.23 eV and work of separation 3.51 J/m², with a bare work function of 4.71 eV for Cu₃Al and Al–Pt nearest across (its joined cell's furthest atom, of Al, moved 0.74 Å)", "another pair of endings ties with the first, in this ranking or in the potential's alone, so its values could have come first"], "bonding": "shortest distance across 2.41 Å (Al–Pt, the film's atom first); contacts within 1.17 times their covalent radii and 0.7 Å of both atoms' shortest: Al–Pt 11.0 per nm² at 2.41–2.64 Å, Cu–Pt 18.3 per nm² at 2.46–2.78 Å, Cu–Sc 6.1 per nm² at 2.60–3.03 Å, Al–Sc 3.7 per nm² at 2.78–2.98 Å", "structure": {"cell_A": [[0.0, 9.733, 0.0], [-8.429, -4.866, 0.0], [0.0, 0.0, 40.32]], "symbols": "Sc Pt Pt Pt Sc Pt Pt Pt Sc Pt Pt Pt Sc Pt Pt Pt Sc Pt Pt Pt Sc Pt Pt Pt Sc Pt Pt Pt Sc Pt Pt Pt Sc Pt Pt Pt Sc Pt Pt Pt Sc Pt Pt Pt Sc Pt Pt Pt Sc Pt Pt Pt Sc Pt Pt Pt Sc Pt Pt Pt Sc Pt Pt Pt Sc Pt Pt Pt Sc Pt Pt Pt Al Cu Cu Cu Cu Cu Cu Al Al Cu Cu Cu Cu Cu Cu Al Al Cu Cu Cu Cu Cu Cu Al Al Cu Cu Cu Cu Cu Cu Al Al Cu Cu Cu Cu Cu Cu Al Al Cu Cu Cu Cu Cu Cu Al Al Cu Cu Cu Cu Cu Cu Al Al Cu Cu Cu Cu Cu Cu Al Al Cu Cu Cu Cu Cu Cu Al Al Cu Cu Cu Cu Cu Cu Al Al Cu Cu Cu Cu Cu Cu Al Al Cu Cu Cu Cu Cu Cu Al", "substrate_atoms": 72, "positions_from_the_learned_potential_A": [[-2.81, 1.63, 7.43], [-7.0, 4.04, 7.46], [-5.62, 1.66, 7.46], [-4.24, 4.04, 7.46], [-5.62, 3.25, 9.7], [-1.41, 0.82, 9.74], [-2.81, 3.24, 9.74], [-4.21, 0.82, 9.74], [-5.62, 0.0, 12.01], [-4.21, 2.43, 12.01], [-2.81, 0.0, 12.01], [-7.02, 2.43, 12.01], [-2.81, 1.62, 14.31], [-7.02, 4.06, 14.31], [-5.62, 1.62, 14.31], [-4.21, 4.06, 14.31], [-5.63, 3.23, 16.66], [-1.42, 0.79, 16.58], [-2.84, 3.24, 16.57], [-4.2, 0.82, 16.59], [-5.65, -0.02, 18.62], [-4.25, 2.39, 19.09], [-2.86, -0.02, 19.07], [-7.07, 2.44, 19.02], [-5.62, -3.24, 7.43], [-1.38, 4.04, 7.46], [-0.0, 1.66, 7.46], [-7.05, -0.82, 7.46], [-0.0, 3.25, 9.7], [-4.22, 5.68, 9.74], [-5.62, -1.62, 9.74], [-7.02, -4.05, 9.74], [-8.43, 4.87, 12.01], [-7.02, -2.43, 12.01], [-5.62, 4.87, 12.01], [-1.4, 2.43, 12.01], [-5.62, -3.24, 14.31], [-1.4, 4.06, 14.31], [-0.0, 1.62, 14.31], [-7.02, -0.81, 14.31], [-8.41, -1.61, 16.64], [-4.2, 5.68, 16.59], [-5.61, -1.65, 16.57], [-7.04, -4.05, 16.6], [-0.06, 0.02, 18.82], [-6.97, -2.45, 19.0], [-5.64, 4.89, 18.84], [-1.45, 2.41, 18.79], [-0.0, 6.49, 7.43], [-4.19, -0.82, 7.46], [-2.81, 6.52, 7.46], [-1.43, -0.82, 7.46], [-2.81, -1.62, 9.7], [-7.03, 0.82, 9.74], [-0.0, 8.11, 9.74], [-1.4, 5.68, 9.74], [-2.81, 4.87, 12.01], [-1.4, 7.3, 12.01], [-8.43, 0.0, 12.01], [-4.21, -2.43, 12.01], [-8.43, 1.62, 14.31], [-4.21, -0.81, 14.31], [-2.81, 6.49, 14.31], [-1.4, -0.81, 14.31], [-2.83, -1.62, 16.65], [-7.05, 0.83, 16.57], [-8.42, 3.25, 16.59], [-1.4, 5.66, 16.6], [-2.82, 4.8, 18.79], [-1.39, 7.27, 18.84], [-8.42, 0.04, 19.02], [-4.22, 7.24, 19.04], [-3.4, 3.66, 32.89], [-1.29, 4.88, 32.84], [-3.39, 6.1, 32.16], [-1.29, 7.31, 32.16], [-2.34, 4.27, 30.65], [-0.24, 5.49, 30.65], [-4.45, 5.49, 29.89], [-2.35, 6.7, 29.86], [-3.4, 3.66, 28.42], [-1.29, 4.88, 28.42], [-3.4, 6.09, 27.61], [-1.29, 7.31, 27.61], [-2.35, 4.27, 26.2], [-0.24, 5.48, 26.2], [-4.46, 5.49, 25.38], [-2.35, 6.71, 25.39], [-3.39, 3.67, 23.95], [-1.28, 4.89, 23.95], [-3.41, 6.1, 23.15], [-1.3, 7.31, 23.16], [-2.32, 4.3, 21.71], [-0.25, 5.5, 21.65], [-4.44, 5.47, 21.0], [-2.43, 6.78, 20.95], [-7.61, 1.23, 32.89], [-5.5, 2.44, 32.84], [-7.61, 3.66, 32.16], [-5.51, 4.88, 32.16], [-6.56, 1.84, 30.65], [-4.45, 3.05, 30.65], [-0.24, 7.92, 29.89], [-6.56, 4.27, 29.86], [-7.62, 1.23, 28.42], [-5.51, 2.44, 28.42], [-7.62, 3.66, 27.61], [-5.51, 4.88, 27.61], [-6.56, 1.84, 26.2], [-4.46, 3.05, 26.2], [-0.24, 7.91, 25.38], [-6.56, 4.26, 25.39], [-7.61, 1.23, 23.91], [-5.51, 2.44, 23.92], [-7.61, 3.65, 23.16], [-5.51, 4.87, 23.15], [-6.54, 1.78, 21.63], [-4.4, 3.08, 21.7], [-0.24, 7.93, 21.01], [-6.52, 4.15, 20.94], [-1.29, 0.01, 32.89], [-7.61, -3.64, 32.84], [-1.29, 2.45, 32.16], [-7.61, -1.21, 32.16], [-0.24, 0.62, 30.65], [-6.56, -3.03, 30.65], [-2.35, 1.84, 29.89], [-0.24, 3.05, 29.86], [-1.29, 0.01, 28.42], [-7.62, -3.64, 28.42], [-1.3, 2.44, 27.61], [-7.61, -1.2, 27.61], [-0.24, 0.62, 26.2], [-6.56, -3.03, 26.2], [-2.34, 1.84, 25.4], [-0.24, 3.05, 25.39], [-1.28, 0.02, 23.95], [-7.6, -3.63, 23.95], [-1.28, 2.46, 23.15], [-7.63, -1.22, 23.13], [-0.19, 0.62, 21.73], [-6.56, -3.06, 21.63], [-2.31, 1.84, 21.04], [-0.22, 3.07, 20.81], [-5.5, -2.42, 32.89], [-3.4, -1.21, 32.84], [-5.5, 0.01, 32.16], [-3.4, 1.23, 32.16], [-4.45, -1.81, 30.65], [-2.35, -0.6, 30.65], [-6.56, -0.6, 29.89], [-4.45, 0.62, 29.86], [-5.51, -2.42, 28.42], [-3.4, -1.21, 28.42], [-5.51, 0.01, 27.61], [-3.4, 1.23, 27.61], [-4.45, -1.81, 26.2], [-2.35, -0.6, 26.2], [-6.57, -0.6, 25.37], [-4.46, 0.62, 25.38], [-5.51, -2.42, 23.91], [-3.4, -1.2, 23.91], [-5.51, 0.01, 23.15], [-3.38, 1.24, 23.2], [-4.49, -1.77, 21.64], [-2.3, -0.57, 21.68], [-6.56, -0.6, 20.98], [-4.39, 0.66, 21.01]], "relaxed_positions_A": [[-2.81, 1.63, 7.43], [-7.0, 4.04, 7.46], [-5.62, 1.66, 7.46], [-4.24, 4.04, 7.46], [-5.62, 3.25, 9.7], [-1.41, 0.82, 9.74], [-2.81, 3.24, 9.74], [-4.21, 0.82, 9.74], [-5.62, 0.0, 12.01], [-4.21, 2.43, 12.01], [-2.81, 0.0, 12.01], [-7.02, 2.43, 12.01], [-2.81, 1.62, 14.31], [-7.02, 4.06, 14.31], [-5.62, 1.62, 14.31], [-4.21, 4.06, 14.31], [-5.62, 3.23, 16.64], [-1.42, 0.79, 16.59], [-2.83, 3.23, 16.58], [-4.19, 0.82, 16.61], [-5.66, -0.02, 18.63], [-4.26, 2.39, 19.1], [-2.85, -0.02, 19.08], [-7.08, 2.46, 19.02], [-5.62, -3.24, 7.43], [-1.38, 4.04, 7.46], [-0.0, 1.66, 7.46], [-7.05, -0.82, 7.46], [-0.0, 3.25, 9.7], [-4.22, 5.68, 9.74], [-5.62, -1.62, 9.74], [-7.02, -4.05, 9.74], [-8.43, 4.87, 12.01], [-7.02, -2.43, 12.01], [-5.62, 4.87, 12.01], [-1.4, 2.43, 12.01], [-5.62, -3.24, 14.31], [-1.4, 4.06, 14.31], [0.0, 1.62, 14.31], [-7.02, -0.81, 14.31], [-8.4, -1.61, 16.64], [-4.21, 5.68, 16.59], [-5.61, -1.66, 16.59], [-7.04, -4.05, 16.6], [-0.05, 0.03, 18.81], [-6.96, -2.45, 19.03], [-5.63, 4.89, 18.83], [-1.44, 2.41, 18.8], [-0.0, 6.49, 7.43], [-4.19, -0.82, 7.46], [-2.81, 6.52, 7.46], [-1.43, -0.82, 7.46], [-2.81, -1.62, 9.7], [-7.03, 0.82, 9.74], [-0.0, 8.11, 9.74], [-1.4, 5.68, 9.74], [-2.81, 4.87, 12.01], [-1.4, 7.3, 12.01], [-8.43, 0.0, 12.01], [-4.21, -2.43, 12.01], [-8.43, 1.62, 14.31], [-4.21, -0.81, 14.31], [-2.81, 6.49, 14.31], [-1.4, -0.81, 14.31], [-2.83, -1.62, 16.64], [-7.05, 0.83, 16.59], [-8.42, 3.24, 16.59], [-1.4, 5.66, 16.6], [-2.81, 4.8, 18.79], [-1.38, 7.27, 18.83], [-8.41, 0.05, 19.05], [-4.2, 7.23, 19.04], [-3.39, 3.67, 32.94], [-1.28, 4.88, 32.89], [-3.39, 6.1, 32.22], [-1.29, 7.31, 32.22], [-2.34, 4.28, 30.7], [-0.23, 5.49, 30.7], [-4.45, 5.49, 29.94], [-2.34, 6.71, 29.92], [-3.4, 3.67, 28.47], [-1.29, 4.88, 28.47], [-3.4, 6.1, 27.66], [-1.29, 7.32, 27.66], [-2.34, 4.28, 26.26], [-0.24, 5.49, 26.26], [-4.45, 5.5, 25.43], [-2.35, 6.72, 25.41], [-3.4, 3.67, 24.0], [-1.28, 4.89, 23.97], [-3.41, 6.1, 23.16], [-1.3, 7.32, 23.17], [-2.33, 4.3, 21.74], [-0.27, 5.5, 21.68], [-4.44, 5.47, 21.01], [-2.43, 6.79, 20.95], [-7.61, 1.23, 32.94], [-5.5, 2.45, 32.89], [-7.6, 3.67, 32.22], [-5.5, 4.88, 32.22], [-6.55, 1.84, 30.7], [-4.45, 3.06, 30.7], [-0.23, 7.93, 29.94], [-6.55, 4.28, 29.92], [-7.61, 1.23, 28.47], [-5.5, 2.45, 28.47], [-7.61, 3.67, 27.66], [-5.5, 4.89, 27.66], [-6.55, 1.85, 26.26], [-4.45, 3.06, 26.26], [-0.23, 7.92, 25.43], [-6.55, 4.26, 25.41], [-7.61, 1.23, 23.96], [-5.5, 2.44, 23.93], [-7.61, 3.65, 23.16], [-5.51, 4.88, 23.17], [-6.55, 1.78, 21.63], [-4.41, 3.07, 21.71], [-0.25, 7.94, 21.01], [-6.53, 4.15, 20.94], [-1.28, 0.02, 32.94], [-7.6, -3.63, 32.89], [-1.28, 2.45, 32.22], [-7.61, -1.2, 32.22], [-0.23, 0.63, 30.7], [-6.55, -3.02, 30.7], [-2.34, 1.84, 29.94], [-0.23, 3.06, 29.92], [-1.29, 0.02, 28.47], [-7.61, -3.63, 28.47], [-1.29, 2.45, 27.66], [-7.61, -1.2, 27.66], [-0.23, 0.63, 26.26], [-6.56, -3.03, 26.26], [-2.34, 1.84, 25.44], [-0.23, 3.06, 25.42], [-1.29, 0.02, 24.0], [-7.6, -3.63, 23.97], [-1.28, 2.46, 23.16], [-7.62, -1.21, 23.15], [-0.21, 0.63, 21.76], [-6.57, -3.06, 21.67], [-2.32, 1.85, 21.02], [-0.22, 3.08, 20.82], [-5.5, -2.42, 32.94], [-3.39, -1.2, 32.89], [-5.49, 0.02, 32.22], [-3.39, 1.23, 32.22], [-4.45, -1.81, 30.7], [-2.34, -0.59, 30.7], [-6.55, -0.59, 29.94], [-4.45, 0.63, 29.92], [-5.5, -2.42, 28.47], [-3.4, -1.2, 28.47], [-5.5, 0.02, 27.66], [-3.39, 1.24, 27.66], [-4.45, -1.8, 26.26], [-2.34, -0.59, 26.26], [-6.56, -0.59, 25.42], [-4.45, 0.62, 25.41], [-5.5, -2.42, 23.96], [-3.4, -1.2, 23.92], [-5.51, 0.02, 23.16], [-3.38, 1.24, 23.2], [-4.5, -1.77, 21.65], [-2.31, -0.56, 21.69], [-6.57, -0.6, 21.0], [-4.39, 0.65, 21.02]], "largest_force_eV_per_A": 0.009}, "run_times": ["structure search with the learned potential PET-MAD and D3 (168 atoms): 155 s on 16 vCPUs (Intel Xeon).", "r²SCAN+rVV10 relaxation of a slab in our DFT code, 5 runs (72 to 168 atoms): 75 to 672 s each on 16 vCPUs (AMD EPYC, Intel Xeon).", "r²SCAN+rVV10 single point of a slab in our DFT code, 5 runs (72 to 168 atoms): 78 to 1,107 s each on 16 vCPUs (AMD EPYC, Intel Xeon)."]}